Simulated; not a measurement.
{"material": "ReSi on H-terminated diamond(001)", "family": "contacts to diamond", "design": {"semiconductor": "diamond", "face": "(001)", "contact": "ReSi", "termination": "H"}, "name": "ReSi on H-terminated diamond(001)", "semiconductor": "diamond", "semiconductor_face": "(001)", "contact": "ReSi", "contact_structure": "relaxed from COD 4124670", "contact_space_group": "P2_13", "spin": "none, so any magnetic order is left out", "terminating_element": "H", "segregated_element": null, "method": "Periodic cells of alternating semiconductor and contact, each with two interfaces and its own orientation of the contact, which takes the strain. The learned potential PET-MAD chose each cell's endings and arrangement. Our DFT code then relaxed all but the semiconductor's middle in r²SCAN (PAW, 480 eV). A barrier joins r²SCAN's Fermi level to the bulk's HSE06 band edges through the electrostatic potential in that middle, with spin–orbit coupling in the valence edge. It and the interface energy are means of the cell's two interfaces. The interface energy is against the bulk semiconductor and the strained contact, whose strain energy is the learned potential's, at the chemical potentials given, which are in the middle of any range that is left free, and against the pure element for any added atoms. That with no reservoir has each cell at the potentials that favour it least, of those that the two crystals allow. A relaxation has settled once its forces are under 0.12 eV/Å and the next step promises under 0.03 eV, or once they are under 0.35 eV/Å and two steps have gained under 0.03 eV.", "check_against_measurements": {"summary": "This method failed its comparison with measurements on such contacts. Against published hole barriers of 38 contacts on bare or terminated diamond, it was 0.62 eV off (root mean square), and 0.31 eV too high on average. The difference between two contacts or terminations was 0.66 eV off, which ties with the 0.67 eV of predicting none. Compounds and interface energies are unchecked. That comparison came before terminated faces were made to keep their order, and a rerun of most of those cases was no better. The calculated gap is 5.30 eV, against a measured 5.47 (as quoted by Baumann and Nemanich, Journal of Applied Physics 83, 2072, 1998). So these values are this method's, and aren't known to be a real contact's.", "properties": {}}, "notes": ["with one cell, the barrier is that of the arrangement found, and another search could give a different one", "every interface is clean and at 0 K; the search lets the outer 3 to 4 Å of each crystal mix, which for a reactive metal can take up most or all of the contact, as that may be only 11 Å thick", "the search is short and can miss the lowest arrangement, and the barriers have no image lowering or band bending", "the k-mesh is shifted to leave out the zone's centre, so states at a band's very edge aren't sampled; a negative barrier means that the Fermi level lies in the band, and its size is rough", "VASP supplied the band edges' small steps from the k-mesh to the true extrema, and the spin–orbit shift", "each face has one terminating atom for each of its outer atoms, and the search favoured arrangements that keep that layer on it under the contact"], "caution": "Some of these results are doubtful; see the notes after them.", "electron_barrier_eV": 4.91, "hole_barrier_eV": 0.39, "hse06_band_gap_eV": 5.3, "interface_energy_J_per_m2": 2.52, "interface_energy_with_no_reservoir_J_per_m2": 2.71, "values_are": "means over the cells", "cells_without_a_result": 0, "barrier_standard_error_eV": 0.14, "barrier_standard_error_is": "from the 0.14 eV by which such a contact's cells usually scatter", "chemical_potentials_against_the_elements_eV": {"C": 0.0, "Re": -0.29, "Si": -0.29}, "cells": [{"contact_face": "(100)", "contact_strains_percent": [5.6, 5.6], "area_angstrom2": 25.4, "formula": "C84H8Re10Si12", "electron_barrier_eV": 4.91, "hole_barrier_eV": 0.39, "interface_energy_J_per_m2": 2.52, "k_mesh": [6, 6, 1], "largest_force_eV_per_angstrom": 0.274, "relaxation_settled": true, "thickest_mixed_layer_angstrom": 0.0, "contact_atoms": 22, "contact_atoms_over_3.6_angstrom_from_the_semiconductors": 22, "structure_from_the_learned_potential": {"lattice_angstrom": [[5.035, 0.0, 0.0], [0.0, 5.035, 0.0], [-1.862, 0.937, 36.626]], "species": ["Si", "Si", "Re", "Si", "Re", "Si", "H", "H", "H", "H", "C", "C", "C", "C", "C", "C", "C", "C", "C", "C", "C", "C", "C", "C", "C", "C", "C", "C", "C", "C", "C", "C", "C", "C", "C", "C", "C", "C", "C", "C", "C", "C", "C", "C", "C", "C", "C", "C", "C", "C", "C", "C", "C", "C", "C", "C", "C", "C", "C", "C", "C", "C", "C", "C", "C", "C", "C", "C", "C", "C", "C", "C", "C", "C", "C", "C", "C", "C", "C", "C", "C", "C", "C", "C", "C", "C", "C", "C", "C", "C", "C", "C", "C", "C", "H", "H", "H", "H", "Si", "Si", "Re", "Re", "Si", "Si", "Re", "Re", "Si", "Si", "Re", "Re", "Si", "Si", "Re", "Re"], "cartesian_positions_angstrom": [[3.949, 0.994, -15.23], [1.419, 2.554, -14.359], [4.206, 3.706, -14.316], [0.402, 0.418, -13.03], [2.889, 1.084, -13.044], [2.827, 3.556, -12.394], [3.796, 1.249, -9.83], [3.798, 3.768, -9.835], [1.233, 3.778, -9.832], [1.254, 1.257, -9.836], [4.233, 1.255, -8.826], [0.806, 3.775, -8.828], [4.229, 3.775, -8.83], [0.815, 1.256, -8.834], [1.168, 2.515, -8.018], [1.168, -0.002, -8.018], [3.873, -0.004, -8.02], [3.874, 2.517, -8.022], [2.52, -0.004, -7.205], [2.521, 2.515, -7.208], [5.039, 2.516, -7.029], [5.038, -0.0, -7.029], [2.52, 1.257, -6.279], [2.519, 3.774, -6.281], [5.037, 1.258, -6.178], [5.036, 3.775, -6.178], [3.763, 3.774, -5.339], [1.273, 1.257, -5.337], [3.766, 1.258, -5.337], [1.274, 3.775, -5.34], [3.765, 2.517, -4.448], [1.27, 2.517, -4.448], [3.762, -0.003, -4.449], [1.274, -0.004, -4.447], [2.518, 2.518, -3.561], [2.518, 0.0, -3.561], [0.0, 2.518, -3.561], [0.0, 0.0, -3.561], [2.518, 3.777, -2.67], [2.518, 1.259, -2.67], [0.0, 3.777, -2.67], [0.0, 1.259, -2.67], [3.777, 1.259, -1.78], [3.777, 3.777, -1.78], [1.259, 1.259, -1.78], [1.259, 3.777, -1.78], [3.777, 2.518, -0.89], [3.777, 5.036, -0.89], [1.259, 2.518, -0.89], [1.259, 5.036, -0.89], [0.0, 0.0, 0.0], [0.0, 2.518, 0.0], [2.518, 0.0, 0.0], [2.518, 2.518, 0.0], [0.0, 1.259, 0.89], [0.0, 3.777, 0.89], [2.518, 1.259, 0.89], [2.518, 3.777, 0.89], [1.259, 3.777, 1.78], [1.259, 1.259, 1.78], [3.777, 3.777, 1.78], [3.777, 1.259, 1.78], [1.259, 0.0, 2.67], [1.259, 2.518, 2.67], [3.777, 0.0, 2.67], [3.777, 2.518, 2.67], [2.518, 2.518, 3.561], [2.518, 0.0, 3.561], [5.036, 2.518, 3.561], [5.036, 0.0, 3.561], [-0.002, 3.791, 4.448], [-0.001, 1.246, 4.449], [2.515, 3.789, 4.448], [2.516, 1.244, 4.447], [3.774, 3.792, 5.337], [1.257, 3.787, 5.337], [3.773, 1.246, 5.338], [1.259, 1.245, 5.338], [3.775, 2.517, 6.18], [1.256, 2.516, 6.176], [3.77, 5.037, 6.281], [1.254, 5.035, 6.278], [2.514, 2.52, 7.026], [5.035, 2.518, 7.026], [2.514, 5.033, 7.207], [-0.008, 0.004, 7.206], [2.515, 1.354, 8.016], [2.512, 3.682, 8.019], [-0.005, 3.682, 8.019], [-0.005, 1.357, 8.017], [1.253, 1.714, 8.825], [3.771, 3.322, 8.83], [3.777, 1.708, 8.827], [1.253, 3.327, 8.831], [1.264, 1.272, 9.825], [3.778, 3.746, 9.836], [3.768, 1.275, 9.827], [1.26, 3.762, 9.834], [2.38, 1.977, 12.588], [4.787, 3.862, 13.212], [2.304, 4.541, 13.232], [0.99, 2.124, 14.504], [3.787, 0.965, 14.546], [1.242, 4.453, 15.415], [3.606, 3.337, 15.504], [4.787, 0.813, 16.766], [2.117, 1.913, 16.807], [4.635, 3.533, 17.707], [2.27, 4.632, 17.798], [1.066, 2.112, 19.018], [3.734, 1.016, 19.109], [1.212, 4.43, 20.008], [3.581, 3.334, 20.049], [4.764, 0.823, 21.313]]}, "structure_relaxed_in_r2scan": {"lattice_angstrom": [[5.035, 0.0, 0.0], [0.0, 5.035, 0.0], [-1.866, 0.956, 36.857]], "species": ["Si", "Si", "Re", "Si", "Re", "Si", "H", "H", "H", "H", "C", "C", "C", "C", "C", "C", "C", "C", "C", "C", "C", "C", "C", "C", "C", "C", "C", "C", "C", "C", "C", "C", "C", "C", "C", "C", "C", "C", "C", "C", "C", "C", "C", "C", "C", "C", "C", "C", "C", "C", "C", "C", "C", "C", "C", "C", "C", "C", "C", "C", "C", "C", "C", "C", "C", "C", "C", "C", "C", "C", "C", "C", "C", "C", "C", "C", "C", "C", "C", "C", "C", "C", "C", "C", "C", "C", "C", "C", "C", "C", "C", "C", "C", "C", "H", "H", "H", "H", "Si", "Si", "Re", "Re", "Si", "Si", "Re", "Re", "Si", "Si", "Re", "Re", "Si", "Si", "Re", "Re"], "cartesian_positions_angstrom": [[4.006, 1.004, -15.396], [1.425, 2.543, -14.576], [4.221, 3.679, -14.539], [0.414, 0.34, -13.188], [2.857, 1.095, -13.275], [2.795, 3.541, -12.637], [3.8, 1.258, -9.84], [3.795, 3.778, -9.837], [1.238, 3.773, -9.834], [1.238, 1.261, -9.835], [4.227, 1.256, -8.833], [0.812, 3.774, -8.827], [4.226, 3.778, -8.831], [0.812, 1.26, -8.828], [1.174, 2.517, -8.018], [1.17, -0.001, -8.02], [3.868, 0.0, -8.02], [3.872, 2.516, -8.024], [2.519, -0.001, -7.212], [2.525, 2.517, -7.214], [5.038, 2.516, -7.031], [5.037, -0.002, -7.029], [2.52, 1.259, -6.286], [2.519, 3.775, -6.286], [5.038, 1.257, -6.179], [5.038, 3.774, -6.179], [3.766, 3.776, -5.341], [1.274, 1.258, -5.341], [3.766, 1.258, -5.341], [1.273, 3.777, -5.34], [3.762, 2.517, -4.452], [1.273, 2.518, -4.452], [3.763, -0.001, -4.451], [1.272, 0.0, -4.451], [2.518, 2.518, -3.561], [2.518, 0.0, -3.561], [0.0, 2.518, -3.561], [0.0, 0.0, -3.561], [2.518, 3.777, -2.67], [2.518, 1.259, -2.67], [0.0, 3.777, -2.67], [0.0, 1.259, -2.67], [3.777, 1.259, -1.78], [3.777, 3.777, -1.78], [1.259, 1.259, -1.78], [1.259, 3.777, -1.78], [3.777, 2.518, -0.89], [3.777, 5.036, -0.89], [1.259, 2.518, -0.89], [1.259, 5.036, -0.89], [0.0, 0.0, 0.0], [0.0, 2.518, 0.0], [2.518, 0.0, 0.0], [2.518, 2.518, 0.0], [0.0, 1.259, 0.89], [0.0, 3.777, 0.89], [2.518, 1.259, 0.89], [2.518, 3.777, 0.89], [1.259, 3.777, 1.78], [1.259, 1.259, 1.78], [3.777, 3.777, 1.78], [3.777, 1.259, 1.78], [1.259, 0.0, 2.67], [1.259, 2.518, 2.67], [3.777, 0.0, 2.67], [3.777, 2.518, 2.67], [2.518, 2.518, 3.561], [2.518, 0.0, 3.561], [5.036, 2.518, 3.561], [5.036, 0.0, 3.561], [0.001, 3.79, 4.45], [-0.0, 1.245, 4.451], [2.519, 3.791, 4.45], [2.518, 1.245, 4.452], [3.778, 3.792, 5.339], [1.26, 3.793, 5.339], [3.777, 1.248, 5.342], [1.259, 1.249, 5.341], [3.777, 2.522, 6.177], [1.261, 2.522, 6.177], [3.777, 5.036, 6.287], [1.261, 5.038, 6.286], [2.519, 2.517, 7.028], [5.037, 2.518, 7.027], [2.518, 5.04, 7.216], [0.002, 0.004, 7.214], [2.52, 1.353, 8.024], [2.521, 3.687, 8.018], [0.002, 3.688, 8.017], [0.003, 1.352, 8.023], [1.261, 1.706, 8.837], [3.779, 3.325, 8.827], [3.78, 1.702, 8.838], [1.261, 3.327, 8.826], [1.26, 1.275, 9.842], [3.775, 3.752, 9.833], [3.779, 1.274, 9.843], [1.263, 3.753, 9.833], [2.394, 1.975, 12.674], [4.781, 3.811, 13.227], [2.339, 4.567, 13.312], [0.974, 2.117, 14.579], [3.767, 0.983, 14.615], [1.19, 4.477, 15.434], [3.556, 3.347, 15.588], [4.796, 0.827, 16.823], [2.157, 1.856, 16.88], [4.711, 3.526, 17.738], [2.294, 4.561, 17.827], [1.036, 2.043, 19.069], [3.656, 1.008, 19.158], [1.173, 4.374, 20.017], [3.569, 3.346, 20.072], [4.809, 0.829, 21.31]]}}], "notes_on_the_results": {"notes": ["at hole barriers under 0.59 eV the Fermi level is inside r²SCAN's own valence band, whose holes may hold the barrier up", "the search could add or remove atoms at the chemical potentials given, as if from a reservoir, and the interface energy includes what that gained; had the two crystals been their only source, with pure elements left over, the same cells would give 2.71 J/m², or less if those elements reacted in turn"]}, "run_times": ["structure search with the learned potential PET-MAD (114 atoms): 841 s on 16 vCPUs (AMD EPYC).", "r²SCAN relaxation in our DFT code (114 atoms): 584 s on 16 vCPUs (Intel Xeon).", "r²SCAN single point in our DFT code (114 atoms): 248 s on 16 vCPUs (Intel Xeon)."]}